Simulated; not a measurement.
{"formula": "ZnSb", "space_group": "Pbca", "property": "the gap, split-off energies, and Rashba and valley splittings of an insulator", "method": {"name": "a study of the band edges with spin–orbit coupling, starting from the crystal as relaxed in r²SCAN", "program": "dft", "settings": {"functional": "r2SCAN"}, "run_in": "r²SCAN with spin–orbit coupling", "as_run": ["The DFT code calculated the crystal again in r²SCAN with spin–orbit coupling, self-consistently and with no atom moved."], "in_general": "The DFT code finds the band edges self-consistently with spin–orbit coupling, on the ground state's structure. A Rashba or other linear coefficient is half the slope at which the spins' branches part, from where time reversal joins them. In r²SCAN, split-off energies lie typically 5% under the measurements in Carrier and Wei (arXiv:cond-mat/0403409). One giant Rashba splitting matches Sakano's photoemission (arXiv:1205.3005). The gaps are too narrow. The DFT code gives the levels and spins. Our own scripts take their differences and slopes, and take the crystal field out of a split-off energy by Hopfield's model."}, "notes": ["The DFT code calculated the crystal again in r²SCAN with spin–orbit coupling, self-consistently and with no atom moved.", "The crystal has an inversion, which with time reversal keeps every level twofold, so no band's spins are split."], "values": {"band_gap_with_spin–orbit_coupling_in_r²SCAN_in_eV": 0.34, "split-off_energy_of_the_valence_edge_in_r²SCAN_in_eV": null, "spin_splitting_at_the_valence_edge_in_r²SCAN_in_meV": 0, "linear_coefficient_of_the_valence_edge's_spin_splitting_in_r²SCAN_in_eV_Å": 0, "share_of_Rashba's_pattern_in_the_valence_edge's_spins_in_r²SCAN_in_%": 0, "share_of_the_valence_edge's_spins_on_one_axis_in_r²SCAN_in_%": null, "overall_share_of_the_valence_edge's_spins_on_one_axis_in_r²SCAN_in_%": null, "split-off_energy_of_the_conduction_edge_in_r²SCAN_in_eV": null, "spin_splitting_at_the_conduction_edge_in_r²SCAN_in_meV": 0, "linear_coefficient_of_the_conduction_edge's_spin_splitting_in_r²SCAN_in_eV_Å": 0, "share_of_Rashba's_pattern_in_the_conduction_edge's_spins_in_r²SCAN_in_%": 0, "share_of_the_conduction_edge's_spins_on_one_axis_in_r²SCAN_in_%": null, "overall_share_of_the_conduction_edge's_spins_on_one_axis_in_r²SCAN_in_%": null, "valley_splitting_of_the_valence_edge_in_r²SCAN_in_meV": 0}, "structure": {"cell": {"a": 6.22, "b": 7.729, "c": 8.138}, "sites": [["Zn", "8c", 0.0366, 0.1041, 0.1269], ["Sb", "8c", 0.1416, 0.5832, 0.8914]], "relaxed_in": "r²SCAN", "starting_structure": "a measured one from the Crystallography Open Database"}, "notes_on_the_results": {"notes": ["Band gap with the coupling: 0.34 eV, indirect, from a point near k = (0.43, 0, 0) to a point near k = (0, 0, 0.38), against 0.36 eV without it. Here k is in the reciprocal axes of the conventional cell.", "Without the coupling, neither edge is a threefold level that lies clear of the other bands, so no split-off energy is given."]}, "run_times": {"this_calculation": ["r²SCAN+SOC single point with band energies (16 atoms, 48 k-points, with a search for the band edges over many further k-points): 30 min on 16 vCPUs (Intel Xeon)."]}}